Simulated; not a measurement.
{"formula": "SrCu2F11", "space_group": "I4/mcm", "property": "magnetic ground state among collinear orders", "method": {"name": "r²SCAN", "program": "dft", "known_error": "On insulators without a U in our tests, it told rightly whether a magnet has a net moment or is an antiferromagnet in 124 of 135, missed measured ordered moments by 0.4 μB on average, and gave an order to 9 of 22 that really have none. Its competing phases and elements may have used any of our builds. Put on one zero, their energies agreed within 0.13 meV per atom in nine of ten, but about one magnetic run in fifty ended in another state."}, "notes": ["The moments are spins alone, and a site's is that within a sphere whose radius is about 0.4 of its atom's shortest bond.", "A label such as F1 counts that element's sites, in the structure's order.", "DFT overbinds the F₃⁻ ion. In our test of the free ion, F⁻ and F₂ bind by 1.03 eV in CCSD(T), but by 1.76 in r²SCAN and 1.24 in HSE06. So a crystal that holds it can seem more stable than it is, by about that difference for each ion. In our tests on three salts of Br₃⁻ and I₃⁻, which are measured from the solid halogens, r²SCAN and HSE06 differed by under 0.1 eV, against 0.6 to 0.7 for those of F₃⁻."], "caution": "Some of these results are doubtful; see the notes after them.", "values": {"magnetic_order": "antiferromagnetic", "kind_of_order_is_decided_in_this_method": true, "net_moment_μB_per_formula_unit": 0.0, "site_moments_μB": {"Cu": [0.3, -0.3], "F1": [0.31, -0.31], "F2": [0.25, -0.25]}, "list_of_orders": [{"order": "the ground state's order (spins opposed in all of the Cu–Cu pairs at 4.55 Å and none at 5.36 Å)", "energy_meV_per_magnetic_atom": -2.7}, {"order": "spins opposed in all of the Cu–Cu pairs at 4.55 Å and all at 5.36 Å", "energy_meV_per_magnetic_atom": -2.7}, {"order": "spins opposed in none of the Cu–Cu pairs at 4.55 Å and all at 5.36 Å", "energy_meV_per_magnetic_atom": 0.0}, {"order": "parallel spins", "energy_meV_per_magnetic_atom": 0}]}, "structure": {"cell": {"a": 8.954, "c": 10.492}, "sites": [["Sr", "4a", 0, 0, 0.25], ["Cu", "8h", 0.2057, 0.7057, 0], ["F", "4d", 0, 0.5, 0], ["F", "8h", 0.3579, 0.8579, 0], ["F", "32m", 0.101, 0.2054, 0.382]], "relaxed_in": "r²SCAN", "starting_structure": "a calculated one from the Alexandria database"}, "ground_state": {"method": "r²SCAN", "program": "dft", "energy_above_hull_meV_per_atom": 115}, "notes_on_the_results": {"notes": ["By their coarse meshes of k-points, the list's energies can be several meV off.", "Spins are opposed in all of the Cu–Cu pairs at 4.55 Å and in none at 5.21 Å.", "This is the lowest state found from eight collinear starts. The list's distances and energies, per Cu, are from rougher runs with fewer k-points, on the structure relaxed from parallel spins. With the two compared states relaxed and with the full k-points, this state lies 2.8 meV per Cu below parallel spins. The list leaves out the state without moments, which lies at +132.", "Without a U, the gap in r²SCAN of a compound with moments on an open d shell can be several times too narrow."]}}